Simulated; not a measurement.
{"formula": "ZrNi9Sb2", "space_group": "P4/mmm", "property": "electric field gradients and quadrupole couplings", "method": {"name": "r²SCAN", "program": "our DFT code", "known_error": "In our tests on 74 crystals, 83 quadrupole couplings of various elements lay typically 10% from the measured ones, and within 25% four times in five, though small ones can be far off."}, "notes": ["The gradients are for atoms at rest. Vzz is the tensor's principal value of largest size. A coupling is the size of eQVzz/h, for the isotope's tabulated quadrupole moment Q (Stone, IAEA, INDC(NDS)-0833, 2021). A site's number counts its element's sites in the structure's order.", "Spin–orbit coupling is left out, which can move the gradients at and beside Sb. In our tests it moved some heavy elements' by next to nothing, and Bi's in Bi₂Se₃ by over half.", "The gradient at Ni1, Ni2, Ni3 and Ni4 is less sure than the known error says. In our repeats of gradients over 0.3 × 10²¹ V/m² that passed our other checks, our DFT code's and VASP's sizes differed by over a quarter at 17 of 48 sites of Ni and 12 of 44 of Ir, against 4% of all others."], "caution": "Some of these results are doubtful; see the notes after them.", "structure": {"cell": {"a": 3.714, "c": 11.009}, "sites": [["Zr", "1a", 0, 0, 0], ["Ni", "1c", 0.5, 0.5, 0], ["Ni", "2e", 0, 0.5, 0.5], ["Ni", "2h", 0.5, 0.5, 0.336], ["Ni", "4i", 0, 0.5, 0.1683], ["Sb", "2g", 0, 0, 0.3339]], "relaxed_in": "r²SCAN", "starting_structure": "a calculated one from the Alexandria database"}, "values": {"sites": {"Zr": {"Vzz_1e21_V_per_m2": 2.85, "asymmetry": 0.0, "isotope": "91Zr", "quadrupole_coupling_size_MHz": 12.1, "highest_NQR_line_MHz": 3.64}, "Ni1": {"Vzz_1e21_V_per_m2": -4.74, "asymmetry": 0.0, "isotope": "61Ni", "quadrupole_coupling_size_MHz": 18.6, "highest_NQR_line_MHz": 9.28}, "Ni2": {"Vzz_1e21_V_per_m2": -5.45, "asymmetry": 0.19, "isotope": "61Ni", "quadrupole_coupling_size_MHz": 21.4, "highest_NQR_line_MHz": 10.7}, "Ni3": {"Vzz_1e21_V_per_m2": -4.43, "asymmetry": 0.0, "isotope": "61Ni", "quadrupole_coupling_size_MHz": 17.3, "highest_NQR_line_MHz": 8.67}, "Ni4": {"Vzz_1e21_V_per_m2": -4.09, "asymmetry": 0.31, "isotope": "61Ni", "quadrupole_coupling_size_MHz": 16.0, "highest_NQR_line_MHz": 8.13}, "Sb": {"Vzz_1e21_V_per_m2": 2.15, "asymmetry": 0.0, "Vzz_axis": "along c", "isotope": "121Sb", "quadrupole_coupling_size_MHz": 28.2, "highest_NQR_line_MHz": 8.47}}}, "ground_state": {"method": "r²SCAN", "program": "our DFT code", "energy_above_hull_meV_per_atom": 54, "magnetic_order": "none"}, "notes_on_the_results": {"notes": ["By Löwdin's projections, Sb's p orbital along the axis of Vzz holds 1.20 electrons, and the two across it 1.22 each on average. These counts move charge from anions to cations, so they compare only between sites with like neighbours, and to about 0.03 electron. In our tests an imbalance of under 0.2 electron followed the gradient poorly.", "At Zr, Ni1, Ni2, Ni3 and Ni4, a coarser mesh of k-points may change the gradient by up to a quarter, or by 0.04 × 10²¹ V/m² where it is small."]}, "run_times": {"this_property": ["Our DFT code, r²SCAN single point with electric field gradients (12 atoms, 1,152 k-points): 23 s on 16 vCPUs (AMD EPYC).", "Our DFT code, r²SCAN single point with electric field gradients (12 atoms, 588 k-points): 33 s on 4 vCPUs (AMD EPYC).", "Our DFT code, r²SCAN single point (12 atoms, 588 k-points): 47 s on 4 vCPUs (AMD EPYC).", "Together these used 11 vCPU-minutes."]}}